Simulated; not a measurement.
{"material": "amorphous Ge₃₆Si₁₇Sb₁₆Te₃₁", "nominal_atomic_percent": {"Ge": 36.0, "Sb": 16.0, "Si": 17.0, "Te": 31.0}, "how_its_cells_were_made": "A learned potential (a NEP) cooled 6 melts of about 100 atoms (starting temperature 1200 K) at 0.7 K/ps, under 0.3 GPa, and another, PET-MAD, annealed them. VASP, in r²SCAN+rVV10 without spin, then relaxed each glass's atoms and volume at 0 K. The melts were cooled under a load, which was chosen to bring six trial glasses near their measured densities. So fast a quench leaves more disorder than a real glass has, and the composition may really crystallise or unmix.", "cell": "Number 2 of 6. One cell's values scatter about the glass's.", "atoms_in_the_cell": {"Ge": 36, "Sb": 16, "Si": 17, "Te": 31}, "structure": {"method": "A learned potential's quench, last relaxed in r²SCAN+rVV10 by our DFT code.", "cubic_cell_side_angstrom": 14.366, "positions_angstrom": {"Ge": [[6.24, 7.32, 8.97], [0.04, 7.7, 11.94], [10.34, 5.44, 14.12], [12.74, 5.78, 0.4], [0.83, 9.48, 4.5], [12.94, 1.07, 8.76], [4.57, 13.77, 9.86], [14.06, 5.29, 12.62], [2.51, 12.32, 6.24], [8.98, 0.8, 7.55], [3.4, 6.89, 11.83], [8.15, 0.2, 11.16], [7.91, 4.15, 6.26], [9.28, 3.09, 14.2], [7.66, 1.69, 9.4], [0.37, 7.89, 9.52], [12.01, 8.34, 12.03], [8.03, 12.38, 10.05], [12.01, 13.17, 8.79], [12.53, 11.7, 13.95], [5.06, 2.4, 13.17], [1.14, 9.77, 12.64], [14.23, 9.63, 2.26], [4.09, 10.27, 9.46], [0.45, 4.33, 10.03], [14.16, 11.75, 12.07], [2.08, 13.7, 9.66], [0.82, 0.65, 7.81], [2.19, 11.5, 8.55], [0.81, 14.02, 5.48], [9.98, 9.0, 4.6], [13.8, 3.95, 5.63], [12.55, 8.01, 1.49], [4.61, 13.55, 5.96], [11.57, 9.44, 14.14], [3.06, 10.51, 4.69]], "Sb": [[6.91, 0.49, 13.5], [4.85, 1.78, 6.56], [10.2, 12.92, 13.61], [5.61, 4.65, 0.3], [8.38, 4.16, 9.95], [7.51, 8.45, 5.6], [9.52, 12.57, 7.8], [5.27, 12.83, 12.29], [10.99, 9.87, 10.17], [7.55, 1.62, 5.43], [3.76, 9.62, 12.02], [10.77, 0.08, 11.3], [8.21, 11.44, 1.67], [13.06, 12.06, 2.18], [1.71, 5.82, 1.89], [4.14, 8.12, 5.39]], "Si": [[1.28, 13.62, 11.96], [10.73, 7.43, 2.92], [3.09, 13.38, 13.55], [13.09, 11.33, 9.94], [5.84, 11.89, 9.08], [1.62, 9.8, 0.61], [2.69, 11.86, 0.97], [9.38, 11.25, 11.69], [4.23, 11.44, 2.76], [13.39, 2.45, 10.63], [5.3, 1.52, 9.17], [9.23, 9.47, 0.26], [0.2, 10.13, 8.5], [12.58, 4.08, 2.1], [11.08, 1.98, 7.45], [13.71, 10.17, 6.29], [4.26, 8.37, 8.06]], "Te": [[3.4, 8.04, 0.97], [7.43, 5.86, 4.41], [13.15, 5.99, 8.72], [10.2, 4.44, 7.69], [4.1, 4.53, 2.67], [6.15, 4.78, 8.14], [3.41, 1.19, 0.43], [8.56, 8.23, 8.24], [9.92, 11.49, 3.91], [11.37, 2.06, 1.18], [7.7, 9.64, 12.66], [11.04, 2.9, 11.54], [8.75, 7.14, 1.26], [10.26, 6.44, 11.73], [1.12, 13.44, 2.19], [6.1, 6.57, 11.45], [12.9, 12.57, 6.01], [6.48, 11.83, 6.62], [6.07, 9.7, 2.28], [1.52, 3.16, 7.51], [0.35, 3.16, 3.11], [14.34, 1.3, 12.7], [1.8, 4.39, 13.86], [1.46, 7.08, 5.35], [7.48, 3.26, 1.85], [5.1, 13.73, 3.4], [11.79, 8.53, 6.45], [2.7, 6.65, 9.1], [11.08, 5.13, 3.92], [12.08, 1.85, 5.17], [3.92, 2.95, 10.8]]}}, "density": {"method": "The volume that VASP's r²SCAN+rVV10 gave after the learned potential's quench.", "known_error": "It was about 4% under the measured density in 32 chalcogenide glasses and films.", "g_per_cm3": 5.04}, "thermal_conductivity": {"method": "Calculated by the harmonic theory of Allen and Feldman, in r²SCAN+rVV10 without spin, by our plane-wave PAW DFT code. That relaxed the cell's atoms again at its volume, to 0.003 eV/Å, and found its force constants by perturbation theory, at 300 eV and Γ. They were interpolated to 4×4×4 wavevectors, with the long-ranged forces of the Born charges. A mode's diffusivity sums its couplings to the others by the heat flux, and we gave that sum's delta function a Gaussian's standard deviation of 0.44 meV, which is four spacings of the lower half of the modes. The modes have Bose–Einstein statistics, and the structure is frozen at every temperature. Anharmonicity, the long free paths of sound waves, any electrons' heat and a film's interfaces are left out.", "known_error": "It usually reads low, and it failed its check on changes. For about 35 chalcogenide glasses and films at room temperature, it gave a median of about 0.75 of the measured value, and 0.6 to 1.15 for eight in ten. Most bulk selenides read about 0.7, as did Ge₂Sb₂Te₅, the best-measured film, while one laboratory's films and two Te-rich glasses mostly read high. It followed the changes among bulk Ge–Ga–Se glasses, but among like tellurides it did worse than assuming none. Other temperatures are unchecked, and many such glasses soften or crystallise below 600 K.", "at_300_k_w_per_m_k": 0.162, "along_x_y_and_z_at_300_k_w_per_m_k": [0.18, 0.145, 0.16], "by_temperature_w_per_m_k": {"100 K": 0.146, "150 K": 0.155, "200 K": 0.159, "250 K": 0.161, "300 K": 0.162, "400 K": 0.163, "500 K": 0.163, "600 K": 0.164}}, "dielectric_response": {"method": "Perturbation theory in r²SCAN+rVV10 by our DFT code, on one shifted k-point, with the ions' part from the harmonic modes at Γ. One soft mode can dominate that part in a cell.", "known_error": "These weren't checked against measurements, and defect levels in a quenched cell's gap can inflate them. In 99 chalcogenide cells the electronic constant was a median 6% above that of a method in VASP, and the static one 9%. In this cell, the program warned that the k-points may be too few for this response.", "electronic_dielectric_constant": 15.6, "static_dielectric_constant": 21.3, "mean_born_charges_e": {"Ge": 0.7, "Sb": 0.59, "Si": 0.92, "Te": -1.62}}, "run_times": ["r²SCAN+rVV10 relaxation, perturbation theory with a field and Allen–Feldman sums in our DFT code (100 atoms): 905 s on 16 vCPUs (AMD EPYC)."]}